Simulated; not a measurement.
{"formula": "KMnPO4·H2O", "space_group": "Pmn2_1", "property": "band gap", "method": {"name": "HSE06, without phonons or spin–orbit coupling", "program": "dft", "known_error": "We have no test on such salts of divalent manganese, and in our tests on ten ionic halides without moments, to which it gave 4 to 6 eV, HSE06 was 1.1 to 2.6 eV narrower than the measured band gap."}, "notes": ["Excitations within a partly filled d shell can absorb light far below this gap.", "Coordinates of k are in the reciprocal axes of the conventional cell.", "The remaining notes are on the crystal's structure and ground state.", "r²SCAN+U can choose the wrong magnetic order, or give one to a crystal that really has none."], "structure": {"cell": {"a": 5.687, "b": 8.326, "c": 4.864}, "sites": [["K", "2a", 0, 0.0398, 0], ["Mn", "2a", 0, 0.481, 0.111], ["H", "4b", 0.1363, 0.2977, 0.5564], ["P", "2a", 0, 0.7202, 0.546], ["O", "2a", 0, 0.2853, 0.4362], ["O", "2a", 0, 0.6845, 0.8547], ["O", "2a", 0, 0.8998, 0.4934], ["O", "4b", 0.2175, 0.6378, 0.4055]], "relaxed_in": "r²SCAN+U (U = 1.7 eV on Mn)", "starting_structure": "a calculated one from the Materials Project"}, "values": {"band_gap_eV": 5.1, "gap_type": "indirect", "valence_top_at": "zone-boundary point k = (0, 0, 0.5)", "conduction_bottom_at": "Γ", "least_direct_gap_eV": 5.13, "least_direct_gap_at": "Γ", "sizes_of_the_largest_moments_within_atomic_spheres_μB": {"Mn": 4.22}}, "ground_state": {"method": "r²SCAN+U", "program": "dft", "energy_above_hull_meV_per_atom": 0, "band_gap_eV": 4.09, "magnetic_order": "antiferromagnetic"}, "run_times": {"this_property": ["HSE06 single point with band energies (20 atoms, 24 k-points, bands at 4 k-points, spin-polarised): 44 s on 16 vCPUs (AMD EPYC)."]}}